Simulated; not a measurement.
{"material": "amorphous Al₂Hf₂O₇ on SiGe", "family": "amorphous insulators on silicon, germanium and other cubic channels", "design": {"channel": "SiGe", "host": "Al", "guest": "Hf", "share": 0.5, "nitrogen": 0}, "what": "one cell of amorphous Al₂Hf₂O₇", "formula": "Al20Hf20O70", "method": "Quenched from the melt with the learned potential PET-MAD, which also gave the vibrations, and relaxed with its cell in r²SCAN (our DFT code). The gap with vibrations is from one snapshot, so its difference from the gap at rest is noisy. A gap is at Γ. It passes over one filled level for every 20 anions, and up to as many empty ones that are spread over fewer than ten atoms. The optical permittivity is from r²SCAN in VASP.", "check_against_measurements": {"summary": "This method failed its check, against internal photoemission from one group on 12 channels and photoemission from seven groups on silicon. Between channels, a change in the insulator's conduction edge over the channel's valence edge was 0.68 eV off (root mean square), where 0.5 was allowed and predicting no change gives 0.70. A change of insulator was 0.69 eV off for electrons, against 0.64, and 0.87 for holes, against 0.92. Without silica, both were about twice as far off as predicting no change. Against internal photoemission, the conduction edges of insulators other than silica lay 0.5 eV too low on silicon, on average, and 0.5 eV too high on germanium. Barriers for holes were 0.7 eV too high on average, and Al₂O₃'s and HfO₂'s on silicon 0.9 to 2.3 eV too high. Nine of the alloy channels weren't compared, SiGe among them. The channel's gap, which the barrier for electrons subtracts, is unchecked, as are the density, the permittivity and the bonds.", "properties": {}}, "caveats": ["By our own rule, a cell is partly crystallised if its cations' strongest Bragg peak is over half a perfect crystal's. Glassy ones have 0.15 to 0.4 of it, and some lie between.", "The hybrid's gaps of these glasses can miss those of real films by about 2 eV either way. Silica's is 9.9 eV against a measured 8.9 (Afanas'ev and Stesmans, 2000)."], "quench_ps": 13.8, "partly_crystallised": false, "density_g_cm3": 6.565, "optical_permittivity_zz": 3.478, "gap_ev": {"r2scan": 4.592, "hse06": 5.704, "dielectric_dependent_pbe0": 6.827, "dielectric_dependent_pbe0_with_vibrations": 6.602}, "cations": {"Al": {"anions_around": 4.9, "median_bond_angstrom": 1.833}, "Hf": {"anions_around": 6.4, "median_bond_angstrom": 2.109}}, "largest_force_left_ev_angstrom": 0.024, "structure_from_learned_potential": {"lattice_angstrom": [[11.041, 0.0, 0.0], [0.0, 11.041, 0.0], [0.0, 0.0, 11.041]], "sites_fractional": [["O", 0.2379, 0.8819, 0.723], ["Hf", 0.2799, 0.9246, 0.1065], ["O", 0.1365, 0.5898, 0.8914], ["O", 0.4862, 0.7944, 0.6649], ["O", 0.4114, 0.504, 0.4204], ["Hf", 0.0182, 0.2135, 0.6881], ["Hf", 0.538, 0.6345, 0.7341], ["Hf", 0.6999, 0.3283, 0.6494], ["Hf", 0.4416, 0.1491, 0.5379], ["O", 0.9648, 0.5021, 0.1998], ["Al", 0.0065, 0.9128, 0.4505], ["O", 0.571, 0.4643, 0.6746], ["O", 0.5481, 0.6755, 0.3447], ["O", 0.6994, 0.888, 0.5392], ["O", 0.6854, 0.7415, 0.8015], ["O", 0.3615, 0.5537, 0.6327], ["Al", 0.3922, 0.2608, 0.2716], ["O", 0.8635, 0.6223, 0.9374], ["O", 0.5038, 0.3688, 0.2504], ["O", 0.3902, 0.8007, 0.0142], ["Al", 0.5401, 0.5177, 0.3008], ["Al", 0.0993, 0.8129, 0.6494], ["Al", 0.4836, 0.9998, 0.2881], ["O", 0.3625, 0.6822, 0.8259], ["O", 0.1376, 0.8328, 0.0437], ["O", 0.1856, 0.1714, 0.7666], ["O", 0.274, 0.0621, 0.5322], ["Al", 0.862, 0.3696, 0.1798], ["O", 0.6904, 0.7786, 0.0464], ["O", 0.7797, 0.4047, 0.0428], ["Hf", 0.7985, 0.767, 0.6534], ["Al", 0.7704, 0.5544, 0.4522], ["O", 0.8971, 0.6258, 0.6965], ["O", 0.9434, 0.1393, 0.8571], ["O", 0.7153, 0.1642, 0.4303], ["Hf", 0.7091, 0.5656, 0.9985], ["O", 0.2949, 0.443, 0.8323], ["Al", 0.5567, 0.1008, 0.8137], ["O", 0.8428, 0.2023, 0.6399], ["O", 0.1417, 0.3117, 0.2722], ["Al", 0.2983, 0.9196, 0.4494], ["O", 0.5445, 0.5828, 0.9161], ["O", 0.7321, 0.2617, 0.2225], ["O", 0.4727, 0.0109, 0.1277], ["Hf", 0.3842, 0.8773, 0.829], ["Al", 0.1772, 0.2857, 0.432], ["Al", 0.0371, 0.4356, 0.3329], ["Al", 0.4149, 0.1246, 0.038], ["O", 0.3547, 0.7646, 0.4608], ["O", 0.8101, 0.9448, 0.7398], ["O", 0.95, 0.2467, 0.1072], ["Hf", 0.9912, 0.5116, 0.6076], ["O", 0.9026, 0.919, 0.9581], ["Al", 0.6237, 0.2897, 0.3457], ["Hf", 0.7175, 0.8954, 0.9126], ["O", 0.6747, 0.6577, 0.5599], ["O", 0.3297, 0.2591, 0.4191], ["O", 0.0139, 0.8615, 0.3012], ["O", 0.6118, 0.1401, 0.6635], ["O", 0.148, 0.6452, 0.6346], ["O", 0.7392, 0.3263, 0.8231], ["O", 0.3798, 0.2987, 0.6485], ["O", 0.1401, 0.4412, 0.47], ["Hf", 0.9864, 0.9333, 0.1297], ["Al", 0.9576, 0.976, 0.8105], ["O", 0.3212, 0.9432, 0.2886], ["O", 0.3177, 0.019, 0.953], ["O", 0.9515, 0.8107, 0.5594], ["O", 0.152, 0.8728, 0.5001], ["O", 0.4726, 0.2064, 0.9122], ["Hf", 0.9788, 0.6762, 0.2806], ["O", 0.0782, 0.2105, 0.5226], ["Al", 0.4055, 0.6437, 0.9834], ["Hf", 0.7644, 0.0543, 0.5688], ["O", 0.5041, 0.154, 0.3308], ["O", 0.0186, 0.817, 0.7939], ["Hf", 0.8163, 0.2284, 0.9517], ["O", 0.3238, 0.2054, 0.1407], ["O", 0.6766, 0.4575, 0.3688], ["O", 0.5507, 0.9446, 0.8544], ["O", 0.6007, 0.8932, 0.3077], ["Hf", 0.3231, 0.2671, 0.8146], ["O", 0.4652, 0.9717, 0.4696], ["O", 0.1239, 0.06, 0.1317], ["Al", 0.1271, 0.2301, 0.1242], ["O", 0.1749, 0.3187, 0.9964], ["Hf", 0.2664, 0.6072, 0.4642], ["O", 0.6969, 0.0933, 0.9229], ["O", 0.7971, 0.6905, 0.3367], ["O", 0.62, 0.5813, 0.1583], ["O", 0.5547, 0.3095, 0.5049], ["O", 0.0411, 0.3871, 0.7211], ["Hf", 0.0136, 0.7142, 0.944], ["Al", 0.2153, 0.469, 0.9744], ["Hf", 0.8544, 0.155, 0.3092], ["Al", 0.2212, 0.0383, 0.6807], ["O", 0.8135, 0.4421, 0.5721], ["Al", 0.2514, 0.5816, 0.7549], ["O", 0.3181, 0.5455, 0.0639], ["O", 0.0522, 0.0142, 0.6819], ["O", 0.9194, 0.3237, 0.3363], ["O", 0.9411, 0.7458, 0.1188], ["O", 0.1488, 0.6293, 0.3268], ["Hf", 0.5442, 0.8003, 0.4838], ["Al", 0.4497, 0.4262, 0.5656], ["O", 0.9073, 0.0356, 0.4493], ["O", 0.8461, 0.0213, 0.1899], ["Hf", 0.6692, 0.7505, 0.2265], ["O", 0.3982, 0.0703, 0.7283], ["O", 0.9407, 0.5528, 0.4284]]}, "structure_after_r2scan": {"lattice_angstrom": [[11.055, -0.113, 0.084], [-0.113, 11.076, -0.324], [0.084, -0.324, 10.814]], "sites_fractional": [["O", 0.2418, 0.8788, 0.7239], ["Hf", 0.2642, 0.9226, 0.1067], ["O", 0.1201, 0.5875, 0.9043], ["O", 0.4844, 0.7924, 0.6632], ["O", 0.4111, 0.4978, 0.4064], ["Hf", 0.0153, 0.1938, 0.668], ["Hf", 0.5438, 0.6399, 0.7301], ["Hf", 0.6919, 0.3317, 0.6384], ["Hf", 0.435, 0.1493, 0.534], ["O", 0.9654, 0.511, 0.1898], ["Al", 0.0144, 0.9184, 0.4745], ["O", 0.5686, 0.47, 0.6635], ["O", 0.5545, 0.6689, 0.3315], ["O", 0.6987, 0.8873, 0.5479], ["O", 0.6842, 0.7565, 0.8028], ["O", 0.3556, 0.5506, 0.6218], ["Al", 0.3979, 0.2499, 0.2722], ["O", 0.8404, 0.6086, 0.9501], ["O", 0.513, 0.3531, 0.2393], ["O", 0.3801, 0.8034, 0.0135], ["Al", 0.5444, 0.5109, 0.2864], ["Al", 0.1036, 0.8064, 0.654], ["Al", 0.494, 0.9905, 0.2775], ["O", 0.3613, 0.6804, 0.8232], ["O", 0.1176, 0.818, 0.0665], ["O", 0.182, 0.1786, 0.7427], ["O", 0.2687, 0.0561, 0.5249], ["Al", 0.8768, 0.3551, 0.1777], ["O", 0.6658, 0.8241, 0.0556], ["O", 0.7801, 0.3715, 0.0488], ["Hf", 0.8026, 0.7651, 0.6556], ["Al", 0.7727, 0.5554, 0.4485], ["O", 0.8972, 0.6256, 0.7089], ["O", 0.97, 0.1308, 0.852], ["O", 0.7361, 0.1927, 0.48], ["Hf", 0.7017, 0.5074, 0.9709], ["O", 0.2831, 0.4483, 0.8238], ["Al", 0.5458, 0.1115, 0.8145], ["O", 0.8307, 0.2079, 0.7002], ["O", 0.1549, 0.3286, 0.2549], ["Al", 0.3026, 0.9097, 0.4446], ["O", 0.5427, 0.5875, 0.9097], ["O", 0.7577, 0.2539, 0.2509], ["O", 0.4831, 0.0181, 0.1199], ["Hf", 0.3858, 0.872, 0.8276], ["Al", 0.1701, 0.2912, 0.414], ["Al", 0.0594, 0.46, 0.3168], ["Al", 0.4105, 0.1189, 0.0356], ["O", 0.3615, 0.7575, 0.4499], ["O", 0.8205, 0.9468, 0.7429], ["O", 0.9703, 0.2556, 0.079], ["Hf", 0.9877, 0.5076, 0.6075], ["O", 0.8952, 0.9291, 0.9693], ["Al", 0.63, 0.2932, 0.3419], ["Hf", 0.7093, 0.9135, 0.9174], ["O", 0.6774, 0.6559, 0.5614], ["O", 0.3217, 0.2547, 0.4167], ["O", 0.014, 0.8682, 0.3153], ["O", 0.5992, 0.149, 0.6656], ["O", 0.1467, 0.6421, 0.6393], ["O", 0.7193, 0.3699, 0.827], ["O", 0.383, 0.3015, 0.6503], ["O", 0.141, 0.4422, 0.473], ["Hf", 0.9743, 0.9418, 0.1457], ["Al", 0.9669, 0.9715, 0.8186], ["O", 0.3285, 0.9351, 0.2823], ["O", 0.3089, 0.0132, 0.952], ["O", 0.9572, 0.8021, 0.5641], ["O", 0.1595, 0.854, 0.4986], ["O", 0.4629, 0.2126, 0.9181], ["Hf", 0.9717, 0.6836, 0.2862], ["O", 0.0552, 0.2044, 0.4805], ["Al", 0.4059, 0.6467, 0.9816], ["Hf", 0.7533, 0.0513, 0.5991], ["O", 0.5087, 0.1462, 0.3363], ["O", 0.0233, 0.8161, 0.8074], ["Hf", 0.8308, 0.2392, 0.913], ["O", 0.3164, 0.1928, 0.1448], ["O", 0.6749, 0.4588, 0.364], ["O", 0.5455, 0.9594, 0.8519], ["O", 0.6054, 0.882, 0.3028], ["Hf", 0.3142, 0.2713, 0.8193], ["O", 0.467, 0.9668, 0.4718], ["O", 0.1205, 0.058, 0.1288], ["Al", 0.1345, 0.2293, 0.1119], ["O", 0.1975, 0.3142, 0.9838], ["Hf", 0.2699, 0.6029, 0.4579], ["O", 0.6999, 0.1151, 0.9083], ["O", 0.7956, 0.6876, 0.3439], ["O", 0.6268, 0.5668, 0.1397], ["O", 0.5503, 0.3106, 0.4963], ["O", 0.0262, 0.3694, 0.706], ["Hf", 0.9925, 0.7084, 0.952], ["Al", 0.2101, 0.4739, 0.9738], ["Hf", 0.8816, 0.1791, 0.3669], ["Al", 0.2297, 0.0328, 0.6811], ["O", 0.813, 0.438, 0.5644], ["Al", 0.2505, 0.5813, 0.7493], ["O", 0.3187, 0.5499, 0.0627], ["O", 0.062, 0.9967, 0.6728], ["O", 0.9437, 0.3443, 0.3318], ["O", 0.8994, 0.757, 0.1339], ["O", 0.1438, 0.6106, 0.3209], ["Hf", 0.5487, 0.7982, 0.4735], ["Al", 0.4441, 0.4244, 0.5578], ["O", 0.9066, 0.0369, 0.4979], ["O", 0.8707, 0.0467, 0.241], ["Hf", 0.6833, 0.7376, 0.2087], ["O", 0.3899, 0.0764, 0.7274], ["O", 0.9423, 0.5656, 0.4353]]}, "run_times": ["r²SCAN and HSE06 on the channel's crystal in our DFT code (8 atoms): 40 s on 16 vCPUs (AMD EPYC).", "melt, quench and vibrations of the glass with PET-MAD, 6 runs (110 atoms): 1,183 to 3,055 s each on 4 vCPUs (AMD EPYC, Intel Xeon).", "r²SCAN relaxation of the glass in our DFT code, 6 runs (110 atoms): 103 to 421 s each on 16 vCPUs (AMD EPYC, Intel Xeon).", "levels of the glass in our DFT code, once with HSE06 and twice with dielectric-dependent PBE0, 6 runs (110 atoms): 289 to 497 s each on 16 vCPUs (AMD EPYC).", "melt and quench of the insulator on the channel with PET-MAD, 10 runs (236 atoms): 584 to 1,478 s each on 16 vCPUs (AMD EPYC, Intel Xeon).", "r²SCAN relaxation of the stack in our DFT code, 10 runs (236 atoms): 184 to 511 s each on 16 vCPUs (AMD EPYC, Intel Xeon)."]}